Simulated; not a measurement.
{"formula": "KPb2F5", "space_group": "Cmcm", "property": "spin–orbit splittings at the band edges", "method": {"name": "r²SCAN with spin–orbit coupling", "program": "dft", "known_error": "In our tests on 11 semiconductors with no atom heavier than tellurium, r²SCAN's split-off energies were typically 5% under the measured ones (in Carrier and Wei, arXiv:cond-mat/0403409), while its gaps are usually too narrow, and its spin splittings have had only one test against measurement (Sakano et al., arXiv:1205.3005)."}, "notes": ["The bands, and so the gap, were made self-consistent with spin–orbit coupling, with no atom moved.", "The crystal has an inversion, which with time reversal keeps every level twofold, so no band's spins are split.", "Coordinates of k are in the reciprocal axes of the conventional cell.", "The remaining notes are on the crystal's structure and ground state.", "Without spin–orbit coupling, the gap in r²SCAN of a halide of Tl or Pb is typically about 10% too narrow.", "With spin–orbit coupling a gap in r²SCAN is usually too narrow, so it needn't be nearer the real one than the gap without."], "structure": {"cell": {"a": 4.68, "b": 12.439, "c": 12.79}, "sites": [["K", "4c", 0, 0.1875, 0.25], ["Pb", "8f", 0, 0.1384, 0.5673], ["F", "4c", 0, 0.7897, 0.25], ["F", "8f", 0, 0.0506, 0.0997], ["F", "8f", 0, 0.2982, 0.0602]], "relaxed_in": "r²SCAN", "starting_structure": "a calculated one from the Alexandria database"}, "values": {"r²SCAN_gap_without_the_coupling_eV": 4.2, "r²SCAN_gap_with_the_coupling_eV": 3.8, "valence_top_at": "near k = (0.47, 0.08, 0)", "conduction_bottom_at": "zone-boundary point k = (0.5, 0.5, 0)", "valence_spin_splitting_meV": 0, "valence_spin_splitting_coefficient_α_eV_Å": 0, "conduction_spin_splitting_meV": 0, "conduction_spin_splitting_coefficient_α_eV_Å": 0}, "ground_state": {"method": "r²SCAN", "program": "dft", "energy_above_hull_meV_per_atom": 72, "magnetic_order": "none"}, "notes_on_the_results": {"notes": ["Without the coupling, neither edge is a threefold level that lies clear of the other bands, so no split-off energy is given."]}, "run_times": {"this_property": ["r²SCAN+SOC single point with band energies (16 atoms, 24 k-points, with a search for the band edges over many further k-points): 15 s on 16 vCPUs (Intel Xeon)."]}}